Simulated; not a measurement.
{"formula": "CaAl2P2", "space_group": "P6_3/mmc", "property": "large polarons", "method": {"name": "r²SCAN, by Fröhlich's model and Feynman's solution of it, from the band masses, the Born charges and the vibrations at Γ", "program": "dft", "known_error": "In our tests on six simple semiconductors and halides, the electrons' coupling lay within 20% of the value that follows from measurements in five (listed by Devreese, arXiv:cond-mat/0004497) and was half of it in CuCl (whose measured phonon we took from memory), and holes, edges of d or f bands and compounds of Pb, Bi or Po weren't tested."}, "notes": ["Masses are in electron masses, at the polar phonons' energy from each band edge, and α is the Fröhlich coupling. The model leaves out short-range forces, which can trap a carrier whatever its α."], "caution": "Some of these results are doubtful; see the notes after them.", "values": {"electron_frohlich_coupling": 0.483, "electron_polaron_binding_meV": 21, "electron_polaron_mass_m_e": 0.41, "hole_frohlich_coupling": 0.368, "hole_polaron_binding_meV": 17, "hole_polaron_mass_m_e": 0.28, "mean_longitudinal_polar_phonon_meV": 44}, "structure": {"cell": {"a": 3.833, "c": 16.77}, "sites": [["Ca", "2a", 0, 0, 0], ["Al", "4f", "1/3", "2/3", 0.1729], ["P", "4f", "1/3", "2/3", 0.6132]], "relaxed_in": "r²SCAN", "starting_structure": "a calculated one, made by putting other elements into a structure from the Materials Project or the Crystallography Open Database and relaxing it with the learned potential PET-OMat"}, "ground_state": {"method": "r²SCAN", "program": "dft", "energy_above_hull_meV_per_atom": 25, "magnetic_order": "none"}, "notes_on_the_results": {"notes": ["ε∞ is 9.13 and ε₀ is 13.9, and 1/ε∞ − 1/ε₀, as a mean over directions, is 0.0373. The longitudinal polar modes that screen most lie between 32 and 53 meV.", "Electrons, at M: the conductivity mass is 0.37, and α uses ⟨√m⟩² = 0.53. Summed over the polar modes, α is 0.48, and with a mean phonon of 44 meV the length √(ħ/2mω) is 12.8 Å. The polaron is bound by 21.4 meV, and its mass is 0.41. With the band's anisotropy, the coupling is taken to add to the polaron's mass as α = 0.71 would in a round band. By direction and band, the masses run from about 0.14 to 2.0 or more, so one mass stands for them only roughly.", "Holes, at Γ: the conductivity mass is 0.26, and α uses ⟨√m⟩² = 0.32. Summed over the polar modes, α is 0.37, and with a mean phonon of 45 meV the length √(ħ/2mω) is 16.5 Å. The polaron is bound by 16.5 meV, and its mass is 0.28. With the band's anisotropy, the coupling is taken to add to the polaron's mass as α = 0.47 would in a round band. By direction and band, the masses run from about 0.12 to 0.62 or more, so one mass stands for them only roughly.", "With so narrow a calculated gap, ε∞ and a light band's mass can be far off, and the polarons' values with them.", "The remaining notes are on the crystal's structure and ground state.", "At its size, the gap in r²SCAN is typically 20 to 40% too narrow, by our tests, and can be under half the real one."]}, "run_times": {"this_property": ["r²SCAN DFPT Γ-point phonons, permittivity and Born charges with their ground state (10 atoms, 98 k-points, 300-point k-mesh for the density and further k-points of its own for the field's response): 26 s on 16 vCPUs (Intel Xeon).", "r²SCAN single point with band energies, 2 runs (10 atoms, 128 k-points): 16 s (bands at 42 k-points) and 17 s (bands at 49 k-points) on 4 vCPUs (Intel Xeon).", "Together these used 9.1 vCPU-minutes."]}}